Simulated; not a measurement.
{"formula": "Ba2Pd3AuBi4", "space_group": "P-4m2", "property": "orbital make-up of the electronic states", "method": {"name": "r²SCAN+rVV10, with Löwdin's projections of the states", "program": "our DFT code", "known_error": "In our tests on 61 crystals, our DFT code and VASP agreed within 0.05 eV on a centre and 1 point on a share nine times in ten, but another choice of orbitals often changes a share by 10 to 60% of itself, and typically moves a centre by 0.1 eV, or by 0.3 for an early metal's d and 0.7 for a metal's p."}, "notes": ["Our DFT code projects the states on free atoms' orbitals, made orthogonal by Löwdin's method, and our own script averages over energy, so counts and shares are approximate.", "A shell's centre is the mean energy of the middle 80% of its filled states, over all its element's atoms, and its marks are the means around their 10% and 90% points. Its count includes its share of the bonds, so a formally empty shell has one too.", "Energies are from the Fermi level, and states are counted down to −12 eV, or −17 for Ba 5p, Bi 6s and Bi 6p. A shell may have gaps between its marks, so its centre is a mean and needn't be a level. Weight in a distant band can pull a mark far out, and the centre too.", "Densities of states are of both spins, and are converged to about 5%, except beside narrow peaks and in dips. Those at the Fermi level are averaged over about 0.1 eV, so beside a steep edge they take in its tail.", "The rest of the states lies in shells that aren't named, such as most elements' outer s, or in no orbital, as between the atoms. Most metals' empty p shells aren't projected on, so their neighbours' counts and shares take in part of that weight.", "The empty d shell of Ba is projected on for the shares, and not for the counts.", "The d shell of Ba is wide enough to take in part of the neighbours' states, so its weight at the Fermi level can be too high.", "These states are calculated without spin–orbit coupling, which would split Au 5d, Ba 5p and Bi 6p."], "values": {"filled_shells": {"Ba 5p": {"electrons_per_atom": 6.0, "centre_eV": -13.74, "lower_mark_eV": -13.9, "upper_mark_eV": -13.1}, "Pd 4d": {"electrons_per_atom": 9.4, "centre_eV": -2.91, "lower_mark_eV": -4.2, "upper_mark_eV": -1.6}, "Au 5d": {"electrons_per_atom": 9.7, "centre_eV": -4.71, "lower_mark_eV": -5.3, "upper_mark_eV": -3.2}, "Bi 6s": {"electrons_per_atom": 1.8, "centre_eV": -11.09, "lower_mark_eV": -12.2, "upper_mark_eV": -5.7}, "Bi 6p": {"electrons_per_atom": 3.7, "centre_eV": -2.89, "lower_mark_eV": -5.4, "upper_mark_eV": -0.5}}, "states_at_the_fermi_level_per_eV_per_atom": 0.46, "mean_states_per_eV_per_atom_in_ranges_from_the_fermi_level": {"−1.5 to 0 eV": 0.57, "−0.3 to 0 eV": 0.45, "0 to 0.3 eV": 0.41, "0 to 1.5 eV": 0.33}, "shares_at_the_fermi_level_percent": {"Bi 6p": 48, "Pd 4d": 20, "Ba 5d": 17, "Bi 6s": 4, "Au 5d": 3, "the rest": 8}, "states_at_the_fermi_level_per_eV_per_atom_of_its_element": {"Ba 5d": 0.39, "Pd 4d": 0.3, "Au 5d": 0.12, "Bi 6s": 0.045, "Bi 6p": 0.55}}, "structure": {"cell": {"a": 4.919, "c": 10.97}, "sites": [["Ba", "2g", 0, 0.5, 0.2408], ["Pd", "1a", 0, 0, 0], ["Pd", "2g", 0, 0.5, 0.621], ["Au", "1b", 0.5, 0.5, 0], ["Bi", "1c", 0.5, 0.5, 0.5], ["Bi", "1d", 0, 0, 0.5], ["Bi", "2g", 0, 0.5, 0.8698]], "relaxed_in": "r²SCAN+rVV10", "starting_structure": "a calculated one from the Alexandria database"}, "ground_state": {"method": "r²SCAN+rVV10", "program": "our DFT code", "energy_above_hull_meV_per_atom": 18, "magnetic_order": "none"}, "notes_on_the_results": {"notes": ["Within 1.5 eV of the Fermi level the density of states, per eV and atom and averaged over about 0.1 eV, is highest (0.71) at the lower end of that range. Within 1.5 eV of the Fermi level it is lowest (0.21) at +1.25 eV."]}, "run_times": {"this_property": ["Our DFT code, r²SCAN+rVV10 single point with density of states, 2 runs (10 atoms, 196 k-points, 1,176-point k-mesh for the density of states): 50 s each on 16 vCPUs (AMD EPYC).", "Of these, the runs added for the analysis of the shells (methods run: r²SCAN+rVV10) used 13 vCPU-minutes.", "Of these, the runs added for the analysis of the Fermi level (methods run: r²SCAN+rVV10) used 13 vCPU-minutes.", "A calculation may also rest on runs that weren't added for it."]}}